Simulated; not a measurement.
{"formula": "LaAg2Zn5", "space_group": "Immm", "property": "electric field gradients and quadrupole couplings", "method": {"name": "r²SCAN", "program": "dft", "known_error": "In our tests on 74 crystals, 83 quadrupole couplings of various elements lay typically 10% from the measured ones, and within 25% four times in five, though small ones can be far off."}, "notes": ["The gradients are for atoms at rest. Vzz is the tensor's principal value of largest size. A coupling is the size of eQVzz/h, for the isotope's tabulated quadrupole moment Q (Stone, IAEA, INDC(NDS)-0833, 2021). A site's number counts its element's sites in the structure's order."], "caution": "Some of these results are doubtful; see the notes after them.", "values": {"sites": {"La": {"Vzz_1e21_V_per_m2": -11.0, "asymmetry": 0.3, "Vzz_axis": "along a", "isotope": "139La", "quadrupole_coupling_size_MHz": 54.5, "highest_NQR_line_MHz": 11.6}, "Ag": {"Vzz_1e21_V_per_m2": -5.22, "asymmetry": 0.07}, "Zn1": {"Vzz_1e21_V_per_m2": -3.85, "asymmetry": 0.27, "isotope": "67Zn", "quadrupole_coupling_size_MHz": 11.4, "highest_NQR_line_MHz": 3.36}, "Zn2": {"Vzz_1e21_V_per_m2": -3.23, "asymmetry": 0.11, "isotope": "67Zn", "quadrupole_coupling_size_MHz": 9.54, "highest_NQR_line_MHz": 2.85}}}, "structure": {"cell": {"a": 4.137, "b": 7.104, "c": 10.225}, "sites": [["La", "2a", 0, 0, 0], ["Ag", "4j", 0.5, 0, 0.2512], ["Zn", "2d", 0.5, 0, 0.5], ["Zn", "8l", 0, 0.1828, 0.3706]], "relaxed_in": "r²SCAN", "starting_structure": "a calculated one from the Alexandria database"}, "ground_state": {"method": "r²SCAN", "program": "dft", "energy_above_hull_meV_per_atom": 88, "magnetic_order": "none"}, "notes_on_the_results": {"notes": ["At Ag, Zn1 and Zn2, a coarser mesh of k-points may change the gradient by up to a quarter, or by 0.04 × 10²¹ V/m² where it is small."]}, "run_times": {"this_property": ["r²SCAN single point with electric field gradients, 2 runs (8 atoms): 10 s (1,215 k-points) and 14 s (2,560 k-points) on 16 vCPUs (AMD EPYC)."]}}